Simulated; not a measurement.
{"material": "amorphous SiO₂/largely crystalline HfO₂ with an oxide layer of 50% Eu and 50% La", "family": "dipole layers between amorphous silica and largely crystalline hafnia", "design": {"dopant": "La", "codopant": "Eu", "share": 50}, "added_cations_1e14_per_cm2": {"Eu": 3.63, "La": 3.63}, "method": "Learned potentials made this structure. NEP89 quenched the two films, and PET-MAD relaxed them, and then, with every mass set to 25 u, melted the middle of the stack at 5000 K, held it at 3200 K for 4.5 ps, cooled it to 1400 K in 9 ps and then to 100 K, and relaxed it. r²SCAN in VASP at 420 eV (PAW, Γ point, dipole correction) then relaxed it for up to 12 steps, towards 0.12 eV/Å. Atoms tagged 0 stayed where the potentials put them, and those tagged 2 moved as one body. A threshold shift is the vacuum step of a blank, which is the same stack with a layer of HfO₂, less this stack's. The learned potential is poor for open 4f shells, so it melted Y in place of Eu, and only the DFT relaxation tells the two apart. There Eu is trivalent, with its 4f electrons held in the core, so their levels are left out of the gap. Our DFT code has no PAW file of Eu, Gd or Yb with 4f in the core, so VASP calculated these cells. The undoped ones are our DFT code's.", "check_against_measurements": "This method missed its check: for six elements, differences between mean shifts were 0.32 V off, where 0.25 was allowed and predicting no change gives 0.44. That supports a large change's direction, and not its size. The other quantities are unchecked. No measured shift was compared for Eu.", "limits": "There is no silicon channel, gate metal or fixed charge, and the layer was put at the interface by hand. The potentials have no explicit long-range electrostatics. PET-MAD's energies favour large dipoles more than r²SCAN's do, so it probably exaggerates differences between layers. The slab's free faces can set its gap. The melt's height is fixed by an assumed volume for each oxide, which the added thickness mostly repeats.", "note": "This is one small glass. Its step scatters from glass to glass by 0.6 to 1.2 V, depending on the layer, so only the mean of many is a prediction. A state's shares are of its weight inside VASP's PAW spheres, and another division would give other shares.", "zero_of_the_shifts": "The blank only adds HfO₂ to HfO₂, which should shift nothing, yet its vacuum step lies 0.26 ± 0.05 V from that of the stack with no layer, for an unknown cause. So the zero of these shifts is unsure by about that much, and those from the blank were mostly more negative than the measured ones.", "threshold_shift_of_all_cells_V": {"mean": -0.536, "standard_error": 0.068, "cells": 127, "mean_from_the_stack_with_no_layer": -0.275}, "r2SCAN": {"vacuum_step_hafnia_less_silica_eV": -0.447, "slab_gap_eV": 3.864, "highest_filled_state_shares": {"Si": 0.0, "O": 0.89, "Hf": 0.01, "La": 0.04, "Eu": 0.06}, "lowest_empty_state_shares": {"Si": 0.01, "O": 0.16, "Hf": 0.03, "La": 0.51, "Eu": 0.28}, "threshold_shift_V": -1.247, "largest_force_left_eV_per_angstrom": 0.491, "dopants": {"Eu": {"effective_coordination_number": 5.26, "oxygen_bond_angstrom": 2.309, "share_of_its_oxygens_on_Si": 0.4, "share_of_its_oxygens_on_Hf": 0.55}, "La": {"effective_coordination_number": 4.06, "oxygen_bond_angstrom": 2.331, "share_of_its_oxygens_on_Si": 0.64, "share_of_its_oxygens_on_Hf": 0.21}}, "Si_O_Si_bridges": 42, "oxygens_on_one_Si": 12, "O_O_bonds": 0}, "structure_from_the_learned_potentials": {"cell_angstrom": [10.5, 10.5, 30.0], "elements": "Si O O O O O Si O O O O O Si Si O Si O O O Si O O O Si O Si Si Si O O Si Si O Si Si Si O O O Si Si O Si O O Si O O O O O Si O Si O O O O Si O Si O Si O O O O O O O O O O O O O O O Hf Hf O O O O O Hf Hf Hf Hf O O O O O O O Hf O Hf Hf O Hf O Hf Hf O O O O O Hf O O O O O O Hf O O O Hf O O Hf Hf O Hf O O Hf O Hf Hf O Hf O O O O O O Hf Hf La O Eu O O O O La La La O O Eu O O O Eu O O Eu", "tags": "11011111001111111000010010000111011000100000100000101010101000101110011111122212122121211121221121222221222111211212211212111112221221221112221111111111111111111111", "positions_angstrom": [[9.615, 2.521, 11.759], [1.956, 5.429, 13.392], [5.498, 1.942, 8.033], [5.611, 7.826, 12.136], [8.744, 1.428, 12.575], [3.704, 7.664, 10.258], [2.552, 6.746, 9.663], [2.146, 2.595, 14.463], [8.62, 5.064, 6.934], [3.021, 6.167, 8.24], [2.365, 0.992, 12.236], [9.87, 9.458, 13.071], [4.955, 8.516, 10.837], [9.104, 0.255, 13.713], [4.431, 5.528, 12.397], [2.048, 6.084, 14.914], [6.936, 5.599, 11.711], [2.45, 4.68, 6.031], [6.457, 4.384, 8.262], [3.416, 8.642, 6.494], [3.221, 0.674, 7.673], [8.304, 5.77, 9.479], [1.993, 8.897, 7.29], [6.089, 3.212, 7.211], [8.802, 3.85, 11.359], [8.752, 9.887, 7.556], [2.376, 6.126, 6.725], [6.188, 8.374, 8.045], [5.011, 3.895, 6.208], [3.89, 1.62, 10.143], [2.938, 5.026, 12.174], [3.915, 0.921, 11.63], [9.232, 0.253, 6.256], [8.418, 5.424, 11.084], [2.732, 1.755, 15.726], [0.744, 7.982, 7.817], [3.233, 3.182, 8.026], [9.786, 8.64, 7.728], [1.148, 7.593, 9.393], [7.53, 5.58, 8.049], [8.826, 3.444, 6.835], [0.48, 1.343, 7.874], [0.002, 1.269, 6.314], [3.533, 9.895, 5.464], [2.211, 5.715, 10.861], [3.462, 3.5, 6.427], [7.404, 2.807, 6.363], [4.726, 8.61, 7.428], [8.807, 0.345, 8.875], [3.287, 2.171, 5.52], [8.352, 5.707, 16.977], [3.953, 1.818, 8.575], [0.376, 2.891, 12.694], [2.821, 0.724, 6.067], [2.856, 3.443, 12.033], [9.991, 2.781, 5.907], [4.944, 1.459, 12.71], [9.069, 2.975, 8.377], [5.851, 6.285, 12.685], [6.768, 6.92, 7.627], [9.789, 1.638, 8.934], [0.836, 6.633, 6.887], [1.908, 2.423, 12.885], [7.237, 9.408, 7.382], [4.254, 9.872, 11.289], [10.274, 1.858, 10.429], [0.644, 5.744, 15.646], [3.229, 7.18, 5.813], [1.272, 0.677, 5.553], [9.492, 6.398, 11.791], [7.649, 10.254, 14.264], [6.062, 8.612, 9.647], [1.636, 8.855, 17.139], [1.032, 5.416, 20.8], [8.956, 1.933, 20.806], [10.068, 5.448, 24.487], [2.011, 5.454, 24.526], [7.58, 3.706, 22.718], [2.337, 1.919, 19.068], [0.863, 0.198, 24.107], [9.012, 8.882, 16.767], [10.106, 3.698, 22.529], [2.013, 8.948, 24.526], [9.026, 3.762, 18.91], [4.813, 5.46, 24.468], [10.357, 0.185, 20.489], [3.444, 8.953, 22.991], [10.365, 3.705, 20.425], [2.456, 5.43, 19.31], [3.718, 8.953, 20.812], [4.815, 1.959, 24.47], [0.979, 8.885, 20.59], [10.105, 7.2, 22.53], [4.854, 7.205, 22.509], [0.988, 1.953, 20.628], [2.004, 7.678, 14.403], [8.696, 5.456, 23.014], [6.234, 8.971, 20.615], [8.696, 1.956, 23.014], [0.864, 7.201, 24.108], [7.582, 7.208, 22.718], [6.104, 0.208, 24.101], [4.813, 8.957, 24.465], [2.374, 8.944, 19.105], [0.865, 3.7, 24.108], [2.325, 0.2, 22.708], [4.853, 3.703, 22.513], [6.564, 0.17, 18.772], [9.07, 7.256, 18.987], [3.735, 5.446, 20.857], [6.106, 3.707, 24.101], [8.962, 5.465, 20.833], [6.542, 7.303, 18.692], [7.253, 5.458, 24.531], [3.696, 2.018, 20.694], [2.328, 3.703, 22.711], [10.069, 8.956, 24.486], [7.706, 8.972, 19.209], [6.216, 2.022, 20.432], [2.015, 1.949, 24.526], [9.072, 0.114, 18.955], [6.106, 7.208, 24.098], [6.236, 5.469, 20.446], [4.129, 2.475, 16.148], [5.12, 7.247, 20.318], [7.782, 5.498, 18.998], [3.664, 0.138, 18.824], [3.445, 1.952, 22.994], [7.256, 1.959, 24.536], [7.578, 0.209, 22.72], [5.146, 3.737, 20.273], [7.253, 8.959, 24.532], [3.444, 5.455, 22.994], [5.085, 0.227, 20.29], [2.325, 7.203, 22.707], [8.696, 8.958, 23.012], [8.934, 8.952, 20.899], [1.155, 6.957, 18.832], [3.858, 3.942, 18.669], [4.852, 0.206, 22.513], [10.073, 1.95, 24.482], [10.104, 0.196, 22.527], [10.374, 7.128, 20.509], [7.799, 1.93, 19.028], [5.741, 1.098, 14.791], [3.682, 7.212, 18.852], [3.325, 8.766, 15.777], [8.575, 1.815, 17.147], [1.151, 0.222, 18.901], [1.321, 3.757, 18.907], [3.387, 5.822, 15.795], [7.24, 8.164, 15.337], [8.814, 3.647, 15.943], [0.573, 7.798, 12.373], [9.969, 0.941, 14.89], [6.673, 3.311, 15.482], [10.288, 7.158, 17.087], [5.434, 9.264, 15.729], [3.178, 0.3, 15.184], [6.274, 6.343, 14.216], [10.258, 0.259, 16.948], [1.71, 1.748, 16.976], [6.496, 3.799, 18.479], [5.079, 4.297, 16.607]]}, "structure_after_r2SCAN": {"cell_angstrom": [10.5, 10.5, 30.0], "elements": "Si O O O O O Si O O O O O Si Si O Si O O O Si O O O Si O Si Si Si O O Si Si O Si Si Si O O O Si Si O Si O O Si O O O O O Si O Si O O O O Si O Si O Si O O O O O O O O O O O O O O O Hf Hf O O O O O Hf Hf Hf Hf O O O O O O O Hf O Hf Hf O Hf O Hf Hf O O O O O Hf O O O O O O Hf O O O Hf O O Hf Hf O Hf O O Hf O Hf Hf O Hf O O O O O O Hf Hf La O Eu O O O O La La La O O Eu O O O Eu O O Eu", "tags": "11011111001111111000010010000111011000100000100000101010101000101110011111122212122121211121221121222221222111211212211212111112221221221112221111111111111111111111", "positions_angstrom": [[9.552, 2.527, 11.7], [1.945, 5.576, 13.322], [5.498, 1.942, 8.033], [5.576, 7.774, 12.122], [8.619, 1.466, 12.464], [3.676, 7.806, 10.217], [2.578, 6.819, 9.637], [2.144, 2.828, 14.299], [8.62, 5.064, 6.934], [3.021, 6.167, 8.24], [2.388, 1.044, 12.21], [9.593, 9.434, 12.646], [4.972, 8.561, 10.853], [9.032, 0.213, 13.488], [4.407, 5.465, 12.296], [1.842, 6.24, 14.824], [6.963, 5.578, 11.864], [2.45, 4.68, 6.031], [6.457, 4.384, 8.262], [3.416, 8.642, 6.494], [3.221, 0.674, 7.673], [8.236, 5.811, 9.503], [1.993, 8.897, 7.29], [6.089, 3.212, 7.211], [8.747, 3.827, 11.226], [8.752, 9.887, 7.556], [2.376, 6.126, 6.725], [6.188, 8.374, 8.045], [5.011, 3.895, 6.208], [3.906, 1.592, 10.131], [2.879, 5.07, 12.109], [3.965, 0.99, 11.657], [9.232, 0.253, 6.256], [8.375, 5.406, 11.088], [2.854, 2.085, 15.558], [0.744, 7.982, 7.817], [3.233, 3.182, 8.026], [9.786, 8.64, 7.728], [1.148, 7.629, 9.383], [7.53, 5.58, 8.049], [8.826, 3.444, 6.835], [0.48, 1.343, 7.874], [0.002, 1.269, 6.314], [3.533, 9.895, 5.464], [2.196, 5.815, 10.821], [3.462, 3.5, 6.427], [7.404, 2.807, 6.363], [4.726, 8.61, 7.428], [8.807, 0.345, 8.875], [3.287, 2.171, 5.52], [8.182, 6.235, 16.639], [3.953, 1.818, 8.575], [0.295, 2.914, 12.641], [2.821, 0.724, 6.067], [2.703, 3.517, 11.848], [9.991, 2.781, 5.907], [4.967, 1.654, 12.684], [9.069, 2.975, 8.377], [5.771, 6.248, 12.717], [6.768, 6.92, 7.627], [9.789, 1.638, 8.934], [0.836, 6.633, 6.887], [1.848, 2.482, 12.77], [7.237, 9.408, 7.382], [4.37, 9.928, 11.409], [10.29, 1.841, 10.42], [0.487, 5.748, 15.574], [3.229, 7.18, 5.813], [1.272, 0.677, 5.553], [9.495, 6.314, 11.79], [7.631, 10.307, 14.199], [6.067, 8.618, 9.649], [1.539, 9.364, 16.913], [1.067, 5.897, 20.482], [8.982, 2.471, 20.486], [10.097, 5.942, 24.154], [2.04, 5.948, 24.194], [7.608, 4.2, 22.386], [2.389, 2.429, 18.829], [0.892, 0.692, 23.774], [8.798, 9.315, 16.778], [10.134, 4.192, 22.197], [2.041, 9.441, 24.194], [9.076, 4.293, 18.539], [4.842, 5.954, 24.135], [10.405, 0.681, 20.203], [3.472, 9.446, 22.659], [10.388, 4.204, 20.103], [2.497, 5.905, 18.991], [3.748, 9.429, 20.507], [4.843, 2.453, 24.137], [1.008, 9.352, 20.3], [10.134, 7.694, 22.198], [4.883, 7.698, 22.177], [1.008, 2.469, 20.341], [1.52, 7.834, 14.382], [8.725, 5.95, 22.682], [6.262, 9.463, 20.22], [8.724, 2.45, 22.681], [0.892, 7.694, 23.776], [7.61, 7.702, 22.386], [6.133, 0.702, 23.769], [4.842, 9.451, 24.133], [2.422, 9.463, 18.865], [0.894, 4.193, 23.776], [2.354, 0.694, 22.376], [4.882, 4.197, 22.181], [6.636, 0.689, 18.441], [9.123, 7.649, 18.694], [3.761, 5.953, 20.527], [6.134, 4.201, 23.768], [8.985, 5.928, 20.532], [6.587, 7.783, 18.349], [7.282, 5.951, 24.198], [3.743, 2.518, 20.416], [2.356, 4.197, 22.379], [10.097, 9.45, 24.153], [7.811, 9.468, 18.82], [6.257, 2.507, 20.116], [2.044, 2.443, 24.193], [9.121, 0.654, 18.702], [6.134, 7.701, 23.766], [6.249, 5.974, 20.121], [4.225, 2.881, 15.892], [5.154, 7.761, 19.974], [7.783, 5.987, 18.733], [3.726, 0.631, 18.549], [3.474, 2.446, 22.662], [7.285, 2.453, 24.204], [7.606, 0.703, 22.387], [5.174, 4.217, 19.974], [7.282, 9.453, 24.199], [3.472, 5.949, 22.661], [5.162, 0.717, 19.967], [2.354, 7.697, 22.374], [8.724, 9.452, 22.68], [8.973, 9.424, 20.554], [1.203, 7.433, 18.539], [3.886, 4.399, 18.394], [4.881, 0.7, 22.18], [10.102, 2.443, 24.15], [10.132, 0.69, 22.194], [10.419, 7.597, 20.205], [7.838, 2.422, 18.721], [5.865, 1.359, 14.771], [3.719, 7.739, 18.506], [3.227, 8.975, 15.548], [8.654, 2.28, 16.825], [1.246, 0.708, 18.693], [1.353, 4.242, 18.614], [3.206, 6.267, 15.71], [7.123, 8.273, 15.374], [8.901, 4.213, 15.751], [0.475, 7.868, 12.169], [10.153, 0.732, 14.516], [6.776, 3.609, 15.178], [10.358, 7.659, 16.773], [5.362, 9.416, 15.61], [3.304, 0.616, 15.076], [5.967, 6.323, 14.312], [10.308, 0.691, 16.702], [1.804, 2.179, 16.776], [6.548, 4.26, 18.21], [5.232, 4.766, 16.231]]}, "run_times": ["melt and quench of 2 cells with the learned potential PET-MAD, 64 runs (164 atoms): 2,066 to 4,894 s each on 4 vCPUs (AMD EPYC, Intel Xeon).", "r²SCAN relaxation in VASP, 127 runs (164 atoms): 2,316 to 6,812 s each on 16 vCPUs (AMD EPYC, Intel Xeon).", "HSE06 single point in VASP, 4 runs (164 atoms): 1,960 to 2,099 s each on 16 vCPUs (AMD EPYC)."]}